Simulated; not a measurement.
{"formula": "VP2O6", "space_group": "C2/c", "property": "orbital make-up of the electronic states", "method": {"name": "r²SCAN+U (U = 1 eV on V), with Löwdin's projections of the states", "program": "our DFT code", "known_error": "In our tests on eleven compounds of Cr to Ni, VASP's U, which acts on other orbitals than our DFT code's, gave the d states 1 to 9 points more of the valence edge, in one made the lowest empty state another band's, and moved the d states' centre up by up to 0.4 eV and the anion's p down by up to 0.6 in the five where those were compared, while another choice of orbitals often changes a share by 10 to 60% of itself."}, "notes": ["Our DFT code projects the states on free atoms' orbitals, made orthogonal by Löwdin's method, and our own script averages over energy, so counts and shares are approximate.", "A shell's centre is the mean energy of the middle 80% of its filled states, over all its element's atoms, and its marks are the means around their 10% and 90% points. Its count includes its share of the bonds, so a formally empty shell has one too.", "Energies are from the valence-band top, and states are counted down to −12 eV. A shell may have gaps between its marks, so its centre is a mean and needn't be a level. Weight in a distant band can pull a mark far out, and the centre too.", "The U lowers the filled states of the shell that it acts on and raises the empty ones, so these figures depend on its size.", "The shares of the highest filled and the lowest empty state are means over any states that are degenerate with them. Those within 0.3 eV can differ, since a flatter band nearby can outweigh that state.", "The remaining notes are on the crystal's structure and ground state.", "In our tests on oxides, the gap in r²SCAN with a U missed measured ones by 0.5 eV on average, and was about as often too wide as too narrow.", "r²SCAN+U can choose the wrong magnetic order, or give one to a crystal that really has none."], "caution": "Some of these results are doubtful; see the notes after them.", "structure": {"cell": {"a": 9.903, "b": 8.915, "c": 4.987, "beta": 107.14}, "sites": [["V", "4e", 0, 0.1018, 0.25], ["P", "8f", 0.21, 0.4094, 0.2341], ["O", "8f", 0.1314, 0.0757, 0.6728], ["O", "8f", 0.1481, 0.2576, 0.1941], ["O", "8f", 0.1476, 0.4973, 0.4519]], "relaxed_in": "r²SCAN+U (U = 1 eV on V)", "starting_structure": "a calculated one from the Alexandria database"}, "values": {"filled_shells": {"V 3d": {"electrons_per_atom": 3.5, "centre_eV": -0.78, "lower_mark_eV": -6.4, "upper_mark_eV": 0.0}, "P 3p": {"electrons_per_atom": 0.9, "centre_eV": -8.33, "lower_mark_eV": -11.1, "upper_mark_eV": -4.9}, "O 2p": {"electrons_per_atom": 4.8, "centre_eV": -6.1, "lower_mark_eV": -9.3, "upper_mark_eV": -4.0}}, "shares_within_0.3_eV_of_the_valence_band_top_percent": {"V 3d": 90, "O 2p": 7, "P 3p": 1, "the rest": 1}, "shares_within_0.3_eV_of_the_conduction_band_bottom_percent": {"O 2p": 6, "P 3p": 5, "V 3d": 4, "the rest": 85}, "shares_of_the_highest_filled_state_percent": {"V 3d": 90, "O 2p": 8, "P 3p": 1, "the rest": 1}, "shares_of_the_lowest_empty_state_percent": {"O 2p": 5, "P 3p": 4, "V 3d": 1, "the rest": 90}}, "ground_state": {"method": "r²SCAN+U", "program": "our DFT code", "energy_above_hull_meV_per_atom": 16, "magnetic_order": "antiferromagnetic"}, "notes_on_the_results": {"notes": ["What a shell has below the lowest energy that is counted, as in the 2s bands of N, O and F, is left out, so its count can be short. That limit may run through a band here, so the marks and centres of P 3p may depend on it.", "The rest of the states lies in shells that aren't named, such as most elements' outer s, or in no orbital, as between the atoms. At the conduction-band bottom it is so large that the named shells are a poor description. Most metals' empty p shells aren't projected on, so their neighbours' counts and shares take in part of that weight.", "The remaining notes are on the crystal's structure and ground state.", "Learned potentials relaxed some other structures of this formula and put them higher, and DFT didn't calculate them, so one may still be lower."]}, "run_times": {"this_property": ["Our DFT code, r²SCAN+U single point with density of states (36 atoms, 45 k-points, 504-point k-mesh for the density of states, spin-polarised): 86 s on 16 vCPUs (AMD EPYC)."]}}